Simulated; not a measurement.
{"material": "amorphous Y₀.₇Ge₀.₃O₁.₆₅ on GaN", "family": "amorphous insulators on GaN and silicon carbide", "design": {"channel": "GaN", "host": "Y", "guest": "Ge", "share": 0.3, "nitrogen": 0}, "what": "one periodic stack of amorphous Y₀.₇Ge₀.₃O₁.₆₅ and GaN(0001), with two interfaces", "formula": "Ga120Y28Ge12H18N120O75", "method": "Quenched from the melt with the learned potential PET-MAD, and partly relaxed in r²SCAN with the channel's inner planes held. The barriers use this stack's line-up, HSE06 edges for the channel, and dielectric-dependent PBE0 edges for the vibrating glass. The channel is two mirrored halves, whose backs are capped with hydrogen and face each other across a gap.", "check_against_measurements": {"summary": "Barriers for holes were compared with 18 photoemission values from three groups, mostly of simple oxides on GaN. A change of insulator within one group's values was 0.63 eV off, against 1.03 eV for predicting no change, but among the metal oxides alone it was hardly better than predicting no change. Barriers for electrons failed the same check (1.6 eV off, no better than no change), and oxynitrides, the interface's own dipole and the other properties are unchecked.", "properties": {"barrier for holes": {"bar": "missed, with an error in a change of 0.63 eV, where 0.5 was allowed and predicting no change gives 1.03", "least_change_taken_as_resolved": "0.65 eV"}}, "failed": {"barrier for electrons": "an error in a change of 1.63 eV, against a bar of 0.50 and 1.60 for predicting no change"}}, "known_limit": "Against 12 measured cases on GaN and SiC, ten of this method's conduction edges were within about 0.8 eV, as often high as low. MgO's was about 3 eV too low, and that of an oxide of Al and Ti 1.5 eV too high. So a change in the barrier for electrons between insulators was no better than predicting none.", "caveats": ["By our own rule, a cell is partly crystallised if its cations' strongest Bragg peak is over half a perfect crystal's. Glassy ones have 0.15 to 0.4 of it, and some lie between.", "The hybrid's gaps of these glasses can miss those of real films by about 2 eV either way. Silica's is 9.9 eV against a measured 8.9 (Afanas'ev and Stesmans, 2000), and MgO's barriers on GaN are 2.3 eV for holes and 0.1 for electrons, against a measured 1.2 and 2.8 (Supardan and colleagues, 2019)."], "quench_ps": 13.8, "partly_crystallised": false, "strongest_bragg_peak_of_the_cations": 0.211, "barriers_ev": {"electrons": 1.056, "holes": 1.678}, "r2scan_gap_at_one_k_point_ev": 2.112, "largest_force_left_ev_angstrom": 0.136, "structure_from_learned_potential": {"lattice_angstrom": [[9.567, 5.524, 0.0], [-9.567, 5.524, 0.0], [0.0, 0.0, 45.955]], "sites_fractional": [["Ga", 0.0015, 0.4992, 0.6119], ["Ga", 0.1629, 0.8337, 0.6124], ["Ga", 0.9999, 0.0024, 0.6084], ["Ga", 0.1652, 0.3296, 0.6093], ["Ga", 0.3315, 0.6645, 0.6134], ["Ga", 0.332, 0.1658, 0.6094], ["Ga", 0.5032, 0.4977, 0.6105], ["Ga", 0.666, 0.8315, 0.6109], ["Ga", 0.4981, 0.9946, 0.6137], ["Ga", 0.6759, 0.3369, 0.6096], ["Ga", 0.838, 0.6726, 0.6101], ["Ga", 0.8341, 0.1674, 0.6111], ["N", 0.1655, 0.668, 0.5981], ["N", 0.3326, 0.9974, 0.5983], ["N", 0.1678, 0.1662, 0.5951], ["N", 0.3342, 0.499, 0.5977], ["N", 0.4971, 0.8295, 0.5974], ["N", 0.5035, 0.3293, 0.5965], ["N", 0.6687, 0.6668, 0.5962], ["N", 0.8325, 0.0015, 0.5967], ["N", 0.6645, 0.1631, 0.5976], ["N", 0.8389, 0.5053, 0.5967], ["N", 0.0033, 0.8374, 0.5958], ["N", 0.9994, 0.3327, 0.5963], ["Ga", 0.1666, 0.667, 0.5551], ["Ga", 0.3335, 0.999, 0.555], ["Ga", 0.167, 0.1668, 0.5532], ["Ga", 0.3338, 0.5007, 0.5547], ["Ga", 0.4992, 0.8327, 0.555], ["Ga", 0.5006, 0.3329, 0.554], ["Ga", 0.667, 0.6669, 0.5541], ["Ga", 0.8327, 0.0002, 0.5541], ["Ga", 0.6657, 0.1653, 0.5547], ["Ga", 0.8346, 0.5011, 0.5541], ["Ga", 0.001, 0.8336, 0.5537], ["Ga", 0.9995, 0.3332, 0.5541], ["N", 0.0, 0.5, 0.5401], ["N", 0.1667, 0.8333, 0.5401], ["N", 0.0, 0.0, 0.5401], ["N", 0.1667, 0.3333, 0.5401], ["N", 0.3333, 0.6667, 0.5401], ["N", 0.3333, 0.1667, 0.5401], ["N", 0.5, 0.5, 0.5401], ["N", 0.6667, 0.8333, 0.5401], ["N", 0.5, 0.0, 0.5401], ["N", 0.6667, 0.3333, 0.5401], ["N", 0.8333, 0.6667, 0.5401], ["N", 0.8333, 0.1667, 0.5401], ["Ga", 0.0, 0.5, 0.4975], ["Ga", 0.1667, 0.8333, 0.4975], ["Ga", 0.0, 0.0, 0.4975], ["Ga", 0.1667, 0.3333, 0.4975], ["Ga", 0.3333, 0.6667, 0.4975], ["Ga", 0.3333, 0.1667, 0.4975], ["Ga", 0.5, 0.5, 0.4975], ["Ga", 0.6667, 0.8333, 0.4975], ["Ga", 0.5, 0.0, 0.4975], ["Ga", 0.6667, 0.3333, 0.4975], ["Ga", 0.8333, 0.6667, 0.4975], ["Ga", 0.8333, 0.1667, 0.4975], ["N", 0.1667, 0.6667, 0.4836], ["N", 0.3333, 1.0, 0.4836], ["N", 0.1667, 0.1667, 0.4836], ["N", 0.3333, 0.5, 0.4836], ["N", 0.5, 0.8333, 0.4836], ["N", 0.5, 0.3333, 0.4836], ["N", 0.6667, 0.6667, 0.4836], ["N", 0.8333, 1.0, 0.4836], ["N", 0.6667, 0.1667, 0.4836], ["N", 0.8333, 0.5, 0.4836], ["N", 0.0, 0.8333, 0.4836], ["N", 1.0, 0.3333, 0.4836], ["Ga", 0.1667, 0.6667, 0.441], ["Ga", 0.3333, 1.0, 0.441], ["Ga", 0.1667, 0.1667, 0.441], ["Ga", 0.3333, 0.5, 0.441], ["Ga", 0.5, 0.8333, 0.441], ["Ga", 0.5, 0.3333, 0.441], ["Ga", 0.6667, 0.6667, 0.441], ["Ga", 0.8333, 1.0, 0.441], ["Ga", 0.6667, 0.1667, 0.441], ["Ga", 0.8333, 0.5, 0.441], ["Ga", 0.0, 0.8333, 0.441], ["Ga", 1.0, 0.3333, 0.441], ["N", 0.0, 0.5, 0.4271], ["N", 0.1667, 0.8333, 0.4271], ["N", 0.0, 0.0, 0.4271], ["N", 0.1667, 0.3333, 0.4271], ["N", 0.3333, 0.6667, 0.4271], ["N", 0.3333, 0.1667, 0.4271], ["N", 0.5, 0.5, 0.4271], ["N", 0.6667, 0.8333, 0.4271], ["N", 0.5, 0.0, 0.4271], ["N", 0.6667, 0.3333, 0.4271], ["N", 0.8333, 0.6667, 0.4271], ["N", 0.8333, 0.1667, 0.4271], ["Ga", 0.0, 0.5, 0.3845], ["Ga", 0.1667, 0.8333, 0.3845], ["Ga", 0.0, 0.0, 0.3845], ["Ga", 0.1667, 0.3333, 0.3845], ["Ga", 0.3333, 0.6667, 0.3845], ["Ga", 0.3333, 0.1667, 0.3845], ["Ga", 0.5, 0.5, 0.3845], ["Ga", 0.6667, 0.8333, 0.3845], ["Ga", 0.5, 0.0, 0.3845], ["Ga", 0.6667, 0.3333, 0.3845], ["Ga", 0.8333, 0.6667, 0.3845], ["Ga", 0.8333, 0.1667, 0.3845], ["N", 0.1667, 0.6667, 0.3706], ["N", 0.3333, 1.0, 0.3706], ["N", 0.1667, 0.1667, 0.3706], ["N", 0.3333, 0.5, 0.3706], ["N", 0.5, 0.8333, 0.3706], ["N", 0.5, 0.3333, 0.3706], ["N", 0.6667, 0.6667, 0.3706], ["N", 0.8333, 1.0, 0.3706], ["N", 0.6667, 0.1667, 0.3706], ["N", 0.8333, 0.5, 0.3706], ["N", 0.0, 0.8333, 0.3706], ["N", 1.0, 0.3333, 0.3706], ["H", 0.3333, 1.0, 0.3484], ["H", 0.1667, 0.1667, 0.3484], ["H", 0.3333, 0.5, 0.3484], ["H", 0.5, 0.8333, 0.3484], ["H", 0.6667, 0.6667, 0.3484], ["H", 0.6667, 0.1667, 0.3484], ["H", 0.8333, 0.5, 0.3484], ["H", 0.0, 0.8333, 0.3484], ["H", 1.0, 0.3333, 0.3484], ["Ga", 0.0043, 0.5027, 0.0034], ["Ga", 0.1583, 0.8316, 0.9983], ["Ga", 0.0029, 0.0105, 0.9988], ["Ga", 0.1626, 0.3329, 0.9976], ["Ga", 0.3372, 0.6686, 0.9997], ["Ga", 0.3365, 0.1631, 0.9968], ["Ga", 0.4951, 0.4994, 0.9996], ["Ga", 0.6767, 0.8433, 0.9988], ["Ga", 0.4925, 0.994, 0.9987], ["Ga", 0.6681, 0.3401, 0.0028], ["Ga", 0.8307, 0.6712, 0.0042], ["Ga", 0.8242, 0.1741, 0.0015], ["N", 0.1705, 0.672, 0.0138], ["N", 0.3279, 0.9952, 0.013], ["N", 0.173, 0.1715, 0.0121], ["N", 0.3277, 0.498, 0.0136], ["N", 0.505, 0.8358, 0.0132], ["N", 0.4973, 0.3332, 0.0134], ["N", 0.6614, 0.6687, 0.0137], ["N", 0.8377, 0.0109, 0.0139], ["N", 0.6538, 0.1654, 0.0148], ["N", 0.8362, 0.5045, 0.0156], ["N", 0.9979, 0.8409, 0.0141], ["N", 0.999, 0.3339, 0.0146], ["Ga", 0.1684, 0.6687, 0.0564], ["Ga", 0.3329, 0.9998, 0.0556], ["Ga", 0.1682, 0.1678, 0.0553], ["Ga", 0.3319, 0.4993, 0.056], ["Ga", 0.501, 0.834, 0.0559], ["Ga", 0.4984, 0.3326, 0.0561], ["Ga", 0.6646, 0.6669, 0.0565], ["Ga", 0.8343, 0.0011, 0.0563], ["Ga", 0.6643, 0.1656, 0.057], ["Ga", 0.8337, 0.5002, 0.0578], ["Ga", 0.0013, 0.8357, 0.0566], ["Ga", 0.0007, 0.3328, 0.0568], ["N", 0.0, 0.5, 0.0704], ["N", 0.1667, 0.8333, 0.0704], ["N", 0.0, 0.0, 0.0704], ["N", 0.1667, 0.3333, 0.0704], ["N", 0.3333, 0.6667, 0.0704], ["N", 0.3333, 0.1667, 0.0704], ["N", 0.5, 0.5, 0.0704], ["N", 0.6667, 0.8333, 0.0704], ["N", 0.5, 0.0, 0.0704], ["N", 0.6667, 0.3333, 0.0704], ["N", 0.8333, 0.6667, 0.0704], ["N", 0.8333, 0.1667, 0.0704], ["Ga", 0.0, 0.5, 0.113], ["Ga", 0.1667, 0.8333, 0.113], ["Ga", 0.0, 0.0, 0.113], ["Ga", 0.1667, 0.3333, 0.113], ["Ga", 0.3333, 0.6667, 0.113], ["Ga", 0.3333, 0.1667, 0.113], ["Ga", 0.5, 0.5, 0.113], ["Ga", 0.6667, 0.8333, 0.113], ["Ga", 0.5, 0.0, 0.113], ["Ga", 0.6667, 0.3333, 0.113], ["Ga", 0.8333, 0.6667, 0.113], ["Ga", 0.8333, 0.1667, 0.113], ["N", 0.1667, 0.6667, 0.127], ["N", 0.3333, 1.0, 0.127], ["N", 0.1667, 0.1667, 0.127], ["N", 0.3333, 0.5, 0.127], ["N", 0.5, 0.8333, 0.127], ["N", 0.5, 0.3333, 0.127], ["N", 0.6667, 0.6667, 0.127], ["N", 0.8333, 1.0, 0.127], ["N", 0.6667, 0.1667, 0.127], ["N", 0.8333, 0.5, 0.127], ["N", 0.0, 0.8333, 0.127], ["N", 1.0, 0.3333, 0.127], ["Ga", 0.1667, 0.6667, 0.1695], ["Ga", 0.3333, 1.0, 0.1695], ["Ga", 0.1667, 0.1667, 0.1695], ["Ga", 0.3333, 0.5, 0.1695], ["Ga", 0.5, 0.8333, 0.1695], ["Ga", 0.5, 0.3333, 0.1695], ["Ga", 0.6667, 0.6667, 0.1695], ["Ga", 0.8333, 1.0, 0.1695], ["Ga", 0.6667, 0.1667, 0.1695], ["Ga", 0.8333, 0.5, 0.1695], ["Ga", 0.0, 0.8333, 0.1695], ["Ga", 1.0, 0.3333, 0.1695], ["N", 0.0, 0.5, 0.1835], ["N", 0.1667, 0.8333, 0.1835], ["N", 0.0, 0.0, 0.1835], ["N", 0.1667, 0.3333, 0.1835], ["N", 0.3333, 0.6667, 0.1835], ["N", 0.3333, 0.1667, 0.1835], ["N", 0.5, 0.5, 0.1835], ["N", 0.6667, 0.8333, 0.1835], ["N", 0.5, 0.0, 0.1835], ["N", 0.6667, 0.3333, 0.1835], ["N", 0.8333, 0.6667, 0.1835], ["N", 0.8333, 0.1667, 0.1835], ["Ga", 0.0, 0.5, 0.2261], ["Ga", 0.1667, 0.8333, 0.2261], ["Ga", 0.0, 0.0, 0.2261], ["Ga", 0.1667, 0.3333, 0.2261], ["Ga", 0.3333, 0.6667, 0.2261], ["Ga", 0.3333, 0.1667, 0.2261], ["Ga", 0.5, 0.5, 0.2261], ["Ga", 0.6667, 0.8333, 0.2261], ["Ga", 0.5, 0.0, 0.2261], ["Ga", 0.6667, 0.3333, 0.2261], ["Ga", 0.8333, 0.6667, 0.2261], ["Ga", 0.8333, 0.1667, 0.2261], ["N", 0.1667, 0.6667, 0.24], ["N", 0.3333, 1.0, 0.24], ["N", 0.1667, 0.1667, 0.24], ["N", 0.3333, 0.5, 0.24], ["N", 0.5, 0.8333, 0.24], ["N", 0.5, 0.3333, 0.24], ["N", 0.6667, 0.6667, 0.24], ["N", 0.8333, 1.0, 0.24], ["N", 0.6667, 0.1667, 0.24], ["N", 0.8333, 0.5, 0.24], ["N", 0.0, 0.8333, 0.24], ["N", 1.0, 0.3333, 0.24], ["H", 0.3333, 1.0, 0.2622], ["H", 0.1667, 0.1667, 0.2622], ["H", 0.3333, 0.5, 0.2622], ["H", 0.5, 0.8333, 0.2622], ["H", 0.6667, 0.6667, 0.2622], ["H", 0.6667, 0.1667, 0.2622], ["H", 0.8333, 0.5, 0.2622], ["H", 0.0, 0.8333, 0.2622], ["H", 1.0, 0.3333, 0.2622], ["O", 0.4744, 0.2255, 0.8235], ["Y", 0.8748, 0.2454, 0.7493], ["Y", 0.8151, 0.8882, 0.7375], ["O", 0.4123, 0.154, 0.7164], ["O", 0.4766, 0.0653, 0.8919], ["Y", 0.5818, 0.9045, 0.8016], ["O", 0.1419, 0.2942, 0.649], ["O", 0.6365, 0.7852, 0.7074], ["O", 0.2041, 0.8389, 0.7289], ["O", 0.1556, 0.7164, 0.8353], ["Y", 0.1642, 0.46, 0.682], ["O", 0.7393, 0.1203, 0.8537], ["Y", 0.5727, 0.5846, 0.7959], ["O", 0.8671, 0.7153, 0.6496], ["O", 0.4554, 0.4658, 0.961], ["O", 0.3041, 0.1954, 0.7659], ["O", 0.8983, 0.5832, 0.9139], ["O", 0.297, 0.6485, 0.6528], ["Y", 0.9392, 0.5658, 0.8128], ["O", 0.5809, 0.4687, 0.7043], ["O", 0.3902, 0.5317, 0.7594], ["O", 0.6947, 0.3856, 0.9616], ["O", 0.8383, 0.89, 0.8314], ["O", 0.9713, 0.3694, 0.9061], ["O", 0.5149, 0.498, 0.8627], ["Y", 0.6343, 0.3134, 0.7898], ["O", 0.2791, 0.2435, 0.8638], ["Y", 0.5239, 0.3047, 0.6742], ["O", 0.8296, 0.6605, 0.9635], ["Y", 0.2098, 0.4783, 0.7846], ["Ge", 0.4788, 0.4871, 0.9236], ["Y", 0.4643, 0.7268, 0.7352], ["Ge", 0.0057, 0.8662, 0.6701], ["O", 0.6936, 0.0605, 0.9153], ["O", 0.4911, 0.936, 0.7135], ["O", 0.9254, 0.4549, 0.855], ["O", 0.996, 0.4659, 0.6518], ["O", 0.4779, 0.9742, 0.9572], ["Ge", 0.2541, 0.8889, 0.8225], ["O", 0.3203, 0.1763, 0.6502], ["O", 0.0203, 0.1593, 0.8945], ["O", 0.816, 0.0635, 0.7209], ["Y", 0.4132, 0.3707, 0.7354], ["O", 0.2732, 0.6395, 0.711], ["Ge", 0.8417, 0.3258, 0.6702], ["Y", 0.1802, 0.5207, 0.9316], ["O", 0.8224, 0.1719, 0.6522], ["O", 0.4687, 0.3265, 0.9142], ["O", 0.1213, 0.8184, 0.9587], ["O", 0.4211, 0.9204, 0.8323], ["Y", 0.3348, 0.7164, 0.8599], ["O", 0.5529, 0.8497, 0.8812], ["O", 0.2469, 0.3039, 0.6985], ["Y", 0.5038, 0.2726, 0.8691], ["Y", 0.2838, 0.9159, 0.9278], ["Y", 0.6716, 0.7348, 0.8655], ["O", 0.1264, 0.3174, 0.9571], ["O", 0.3415, 0.4146, 0.8147], ["Y", 0.9445, 0.841, 0.9336], ["O", 0.6734, 0.8321, 0.6503], ["O", 0.0434, 0.1529, 0.8272], ["O", 0.6983, 0.3218, 0.8952], ["Ge", 0.6161, 0.034, 0.8804], ["O", 0.9938, 0.9753, 0.7738], ["O", 0.6429, 0.7838, 0.7711], ["O", 0.7906, 0.2036, 0.9637], ["O", 0.739, 0.5501, 0.8163], ["O", 0.514, 0.7181, 0.8296], ["O", 0.3476, 0.1366, 0.9568], ["O", 0.1066, 0.613, 0.7758], ["O", 0.3501, 0.6687, 0.9598], ["Y", 0.039, 0.0023, 0.8674], ["O", 0.15, 0.9896, 0.9082], ["Ge", 0.5427, 0.1105, 0.7231], ["O", 0.0136, 0.0347, 0.9576], ["O", 0.6196, 0.1509, 0.7576], ["Ge", 0.3355, 0.4189, 0.854], ["Ge", 0.8734, 0.4409, 0.8909], ["O", 0.8539, 0.3743, 0.7899], ["Y", 0.2279, 0.2074, 0.9281], ["O", 0.2217, 0.9055, 0.785], ["Ge", 0.917, 0.0174, 0.8033], ["Y", 0.9024, 0.1411, 0.9362], ["Y", 0.2653, 0.1838, 0.8103], ["Ge", 0.1781, 0.1754, 0.6694], ["O", 1.0, 0.5134, 0.9624], ["O", 0.7172, 0.3577, 0.6503], ["O", 0.3904, 0.7995, 0.7727], ["Y", 0.9757, 0.2713, 0.86], ["O", 0.9424, 0.3617, 0.7028], ["O", 0.1443, 0.8404, 0.6548], ["O", 0.5325, 0.4846, 0.6486], ["O", 0.8986, 0.8042, 0.7021], ["O", 0.8012, 0.0645, 0.7885], ["Y", 0.6746, 0.9853, 0.6802], ["Ge", 0.2263, 0.7747, 0.7616], ["Y", 0.6773, 0.6591, 0.6765], ["O", 0.0176, 0.0136, 0.6492], ["O", 0.0766, 0.3022, 0.7644], ["Y", 0.5387, 0.8186, 0.9333], ["O", 0.2106, 0.4751, 0.8556], ["O", 0.279, 0.729, 0.9056], ["Y", 0.6009, 0.189, 0.9369], ["O", 0.3094, 0.4425, 0.9101], ["O", 0.5922, 0.6586, 0.9134], ["O", 0.7182, 0.8771, 0.9594], ["O", 0.1889, 0.9869, 0.8379], ["O", 0.4859, 0.971, 0.6536], ["Ge", 0.8571, 0.5271, 0.9509], ["O", 0.1305, 0.0279, 0.694], ["Y", 0.1822, 0.0209, 0.7399], ["O", 0.863, 0.8411, 0.891], ["O", 0.5828, 0.4414, 0.7665], ["O", 0.6643, 0.2079, 0.6953], ["Y", 0.3054, 0.8169, 0.681]]}, "structure_after_r2scan": {"lattice_angstrom": [[9.567, 5.524, 0.0], [-9.567, 5.524, 0.0], [0.0, 0.0, 45.955]], "sites_fractional": [["Ga", 0.0011, 0.498, 0.6113], ["Ga", 0.1614, 0.8313, 0.6123], ["Ga", 0.9984, 0.9999, 0.6082], ["Ga", 0.1625, 0.3273, 0.6104], ["Ga", 0.3287, 0.6602, 0.6142], ["Ga", 0.3312, 0.1635, 0.6088], ["Ga", 0.5013, 0.496, 0.6111], ["Ga", 0.6641, 0.8288, 0.6109], ["Ga", 0.4951, 0.9906, 0.6131], ["Ga", 0.671, 0.3349, 0.6093], ["Ga", 0.8363, 0.67, 0.6103], ["Ga", 0.8312, 0.1653, 0.6106], ["N", 0.1651, 0.6668, 0.598], ["N", 0.3306, 0.9948, 0.5978], ["N", 0.1662, 0.165, 0.5954], ["N", 0.3319, 0.4956, 0.5982], ["N", 0.4951, 0.8257, 0.5974], ["N", 0.501, 0.3288, 0.5963], ["N", 0.6672, 0.6642, 0.5964], ["N", 0.831, 0.9994, 0.5967], ["N", 0.6617, 0.1615, 0.5974], ["N", 0.8368, 0.5028, 0.5967], ["N", 0.0016, 0.8349, 0.5958], ["N", 0.9982, 0.3305, 0.5964], ["Ga", 0.1669, 0.667, 0.5551], ["Ga", 0.3332, 0.9985, 0.5548], ["Ga", 0.1668, 0.1671, 0.5534], ["Ga", 0.3334, 0.5003, 0.5551], ["Ga", 0.4988, 0.8319, 0.5551], ["Ga", 0.5004, 0.3332, 0.554], ["Ga", 0.6668, 0.6665, 0.5543], ["Ga", 0.8324, 1.0, 0.5541], ["Ga", 0.6652, 0.1651, 0.5546], ["Ga", 0.8344, 0.501, 0.5542], ["Ga", 0.0008, 0.8333, 0.5538], ["Ga", 0.9998, 0.333, 0.5541], ["N", 0.0, 0.5, 0.5401], ["N", 0.1667, 0.8333, 0.5401], ["N", 0.0, 0.0, 0.5401], ["N", 0.1667, 0.3333, 0.5401], ["N", 0.3333, 0.6667, 0.5401], ["N", 0.3333, 0.1667, 0.5401], ["N", 0.5, 0.5, 0.5401], ["N", 0.6667, 0.8333, 0.5401], ["N", 0.5, 0.0, 0.5401], ["N", 0.6667, 0.3333, 0.5401], ["N", 0.8333, 0.6667, 0.5401], ["N", 0.8333, 0.1667, 0.5401], ["Ga", 0.0, 0.5, 0.4975], ["Ga", 0.1667, 0.8333, 0.4975], ["Ga", 0.0, 0.0, 0.4975], ["Ga", 0.1667, 0.3333, 0.4975], ["Ga", 0.3333, 0.6667, 0.4975], ["Ga", 0.3333, 0.1667, 0.4975], ["Ga", 0.5, 0.5, 0.4975], ["Ga", 0.6667, 0.8333, 0.4975], ["Ga", 0.5, 0.0, 0.4975], ["Ga", 0.6667, 0.3333, 0.4975], ["Ga", 0.8333, 0.6667, 0.4975], ["Ga", 0.8333, 0.1667, 0.4975], ["N", 0.1667, 0.6667, 0.4836], ["N", 0.3333, 1.0, 0.4836], ["N", 0.1667, 0.1667, 0.4836], ["N", 0.3333, 0.5, 0.4836], ["N", 0.5, 0.8333, 0.4836], ["N", 0.5, 0.3333, 0.4836], ["N", 0.6667, 0.6667, 0.4836], ["N", 0.8333, 1.0, 0.4836], ["N", 0.6667, 0.1667, 0.4836], ["N", 0.8333, 0.5, 0.4836], ["N", 0.0, 0.8333, 0.4836], ["N", 1.0, 0.3333, 0.4836], ["Ga", 0.1667, 0.6667, 0.441], ["Ga", 0.3333, 1.0, 0.441], ["Ga", 0.1667, 0.1667, 0.441], ["Ga", 0.3333, 0.5, 0.441], ["Ga", 0.5, 0.8333, 0.441], ["Ga", 0.5, 0.3333, 0.441], ["Ga", 0.6667, 0.6667, 0.441], ["Ga", 0.8333, 1.0, 0.441], ["Ga", 0.6667, 0.1667, 0.441], ["Ga", 0.8333, 0.5, 0.441], ["Ga", 0.0, 0.8333, 0.441], ["Ga", 1.0, 0.3333, 0.441], ["N", 0.0, 0.5, 0.4271], ["N", 0.1667, 0.8333, 0.4271], ["N", 0.0, 0.0, 0.4271], ["N", 0.1667, 0.3333, 0.4271], ["N", 0.3333, 0.6667, 0.4271], ["N", 0.3333, 0.1667, 0.4271], ["N", 0.5, 0.5, 0.4271], ["N", 0.6667, 0.8333, 0.4271], ["N", 0.5, 0.0, 0.4271], ["N", 0.6667, 0.3333, 0.4271], ["N", 0.8333, 0.6667, 0.4271], ["N", 0.8333, 0.1667, 0.4271], ["Ga", 0.0, 0.5, 0.3845], ["Ga", 0.1667, 0.8333, 0.3845], ["Ga", 0.0, 0.0, 0.3845], ["Ga", 0.1667, 0.3333, 0.3845], ["Ga", 0.3333, 0.6667, 0.3845], ["Ga", 0.3333, 0.1667, 0.3845], ["Ga", 0.5, 0.5, 0.3845], ["Ga", 0.6667, 0.8333, 0.3845], ["Ga", 0.5, 0.0, 0.3845], ["Ga", 0.6667, 0.3333, 0.3845], ["Ga", 0.8333, 0.6667, 0.3845], ["Ga", 0.8333, 0.1667, 0.3845], ["N", 0.1667, 0.6667, 0.3706], ["N", 0.3333, 1.0, 0.3706], ["N", 0.1667, 0.1667, 0.3706], ["N", 0.3333, 0.5, 0.3706], ["N", 0.5, 0.8333, 0.3706], ["N", 0.5, 0.3333, 0.3706], ["N", 0.6667, 0.6667, 0.3706], ["N", 0.8333, 1.0, 0.3706], ["N", 0.6667, 0.1667, 0.3706], ["N", 0.8333, 0.5, 0.3706], ["N", 0.0, 0.8333, 0.3706], ["N", 1.0, 0.3333, 0.3706], ["H", 0.3333, 1.0, 0.3484], ["H", 0.1667, 0.1667, 0.3484], ["H", 0.3333, 0.5, 0.3484], ["H", 0.5, 0.8333, 0.3484], ["H", 0.6667, 0.6667, 0.3484], ["H", 0.6667, 0.1667, 0.3484], ["H", 0.8333, 0.5, 0.3484], ["H", 0.0, 0.8333, 0.3484], ["H", 1.0, 0.3333, 0.3484], ["Ga", 0.0073, 0.5027, 0.0029], ["Ga", 0.1611, 0.8319, 0.9981], ["Ga", 0.0043, 0.0104, 0.9981], ["Ga", 0.1657, 0.3334, 0.9975], ["Ga", 0.3395, 0.6689, 0.9995], ["Ga", 0.3391, 0.1633, 0.9971], ["Ga", 0.4977, 0.4997, 1.0], ["Ga", 0.6774, 0.8413, 0.9989], ["Ga", 0.4952, 0.994, 0.9986], ["Ga", 0.6711, 0.3415, 0.0023], ["Ga", 0.8331, 0.6714, 0.0034], ["Ga", 0.8275, 0.173, 0.001], ["N", 0.1726, 0.6721, 0.0137], ["N", 0.3305, 0.9951, 0.013], ["N", 0.1745, 0.1712, 0.012], ["N", 0.3301, 0.4983, 0.0136], ["N", 0.5066, 0.8358, 0.0133], ["N", 0.5005, 0.3335, 0.0135], ["N", 0.6644, 0.6679, 0.0139], ["N", 0.8396, 0.0102, 0.0138], ["N", 0.6575, 0.1666, 0.0142], ["N", 0.8394, 0.5054, 0.0153], ["N", 0.0002, 0.8411, 0.0136], ["N", 0.0015, 0.3337, 0.0143], ["Ga", 0.1686, 0.6687, 0.0563], ["Ga", 0.3331, 0.9995, 0.0556], ["Ga", 0.1682, 0.1677, 0.0552], ["Ga", 0.332, 0.4993, 0.056], ["Ga", 0.5011, 0.834, 0.0559], ["Ga", 0.4989, 0.3326, 0.0562], ["Ga", 0.6652, 0.6669, 0.0566], ["Ga", 0.8346, 0.0012, 0.0562], ["Ga", 0.6646, 0.1657, 0.0566], ["Ga", 0.8342, 0.5005, 0.0576], ["Ga", 0.0014, 0.8358, 0.0563], ["Ga", 0.0009, 0.3328, 0.0566], ["N", 0.0, 0.5, 0.0704], ["N", 0.1667, 0.8333, 0.0704], ["N", 0.0, 0.0, 0.0704], ["N", 0.1667, 0.3333, 0.0704], ["N", 0.3333, 0.6667, 0.0704], ["N", 0.3333, 0.1667, 0.0704], ["N", 0.5, 0.5, 0.0704], ["N", 0.6667, 0.8333, 0.0704], ["N", 0.5, 0.0, 0.0704], ["N", 0.6667, 0.3333, 0.0704], ["N", 0.8333, 0.6667, 0.0704], ["N", 0.8333, 0.1667, 0.0704], ["Ga", 0.0, 0.5, 0.113], ["Ga", 0.1667, 0.8333, 0.113], ["Ga", 0.0, 0.0, 0.113], ["Ga", 0.1667, 0.3333, 0.113], ["Ga", 0.3333, 0.6667, 0.113], ["Ga", 0.3333, 0.1667, 0.113], ["Ga", 0.5, 0.5, 0.113], ["Ga", 0.6667, 0.8333, 0.113], ["Ga", 0.5, 0.0, 0.113], ["Ga", 0.6667, 0.3333, 0.113], ["Ga", 0.8333, 0.6667, 0.113], ["Ga", 0.8333, 0.1667, 0.113], ["N", 0.1667, 0.6667, 0.127], ["N", 0.3333, 1.0, 0.127], ["N", 0.1667, 0.1667, 0.127], ["N", 0.3333, 0.5, 0.127], ["N", 0.5, 0.8333, 0.127], ["N", 0.5, 0.3333, 0.127], ["N", 0.6667, 0.6667, 0.127], ["N", 0.8333, 1.0, 0.127], ["N", 0.6667, 0.1667, 0.127], ["N", 0.8333, 0.5, 0.127], ["N", 0.0, 0.8333, 0.127], ["N", 1.0, 0.3333, 0.127], ["Ga", 0.1667, 0.6667, 0.1695], ["Ga", 0.3333, 1.0, 0.1695], ["Ga", 0.1667, 0.1667, 0.1695], ["Ga", 0.3333, 0.5, 0.1695], ["Ga", 0.5, 0.8333, 0.1695], ["Ga", 0.5, 0.3333, 0.1695], ["Ga", 0.6667, 0.6667, 0.1695], ["Ga", 0.8333, 1.0, 0.1695], ["Ga", 0.6667, 0.1667, 0.1695], ["Ga", 0.8333, 0.5, 0.1695], ["Ga", 0.0, 0.8333, 0.1695], ["Ga", 1.0, 0.3333, 0.1695], ["N", 0.0, 0.5, 0.1835], ["N", 0.1667, 0.8333, 0.1835], ["N", 0.0, 0.0, 0.1835], ["N", 0.1667, 0.3333, 0.1835], ["N", 0.3333, 0.6667, 0.1835], ["N", 0.3333, 0.1667, 0.1835], ["N", 0.5, 0.5, 0.1835], ["N", 0.6667, 0.8333, 0.1835], ["N", 0.5, 0.0, 0.1835], ["N", 0.6667, 0.3333, 0.1835], ["N", 0.8333, 0.6667, 0.1835], ["N", 0.8333, 0.1667, 0.1835], ["Ga", 0.0, 0.5, 0.2261], ["Ga", 0.1667, 0.8333, 0.2261], ["Ga", 0.0, 0.0, 0.2261], ["Ga", 0.1667, 0.3333, 0.2261], ["Ga", 0.3333, 0.6667, 0.2261], ["Ga", 0.3333, 0.1667, 0.2261], ["Ga", 0.5, 0.5, 0.2261], ["Ga", 0.6667, 0.8333, 0.2261], ["Ga", 0.5, 0.0, 0.2261], ["Ga", 0.6667, 0.3333, 0.2261], ["Ga", 0.8333, 0.6667, 0.2261], ["Ga", 0.8333, 0.1667, 0.2261], ["N", 0.1667, 0.6667, 0.24], ["N", 0.3333, 1.0, 0.24], ["N", 0.1667, 0.1667, 0.24], ["N", 0.3333, 0.5, 0.24], ["N", 0.5, 0.8333, 0.24], ["N", 0.5, 0.3333, 0.24], ["N", 0.6667, 0.6667, 0.24], ["N", 0.8333, 1.0, 0.24], ["N", 0.6667, 0.1667, 0.24], ["N", 0.8333, 0.5, 0.24], ["N", 0.0, 0.8333, 0.24], ["N", 1.0, 0.3333, 0.24], ["H", 0.3333, 1.0, 0.2622], ["H", 0.1667, 0.1667, 0.2622], ["H", 0.3333, 0.5, 0.2622], ["H", 0.5, 0.8333, 0.2622], ["H", 0.6667, 0.6667, 0.2622], ["H", 0.6667, 0.1667, 0.2622], ["H", 0.8333, 0.5, 0.2622], ["H", 0.0, 0.8333, 0.2622], ["H", 1.0, 0.3333, 0.2622], ["O", 0.5125, 0.2182, 0.8256], ["Y", 0.8714, 0.2436, 0.7425], ["Y", 0.811, 0.8853, 0.7374], ["O", 0.4018, 0.1479, 0.7235], ["O", 0.4875, 0.0602, 0.892], ["Y", 0.5998, 0.9013, 0.8015], ["O", 0.1341, 0.2869, 0.6503], ["O", 0.633, 0.7854, 0.7073], ["O", 0.2017, 0.8305, 0.731], ["O", 0.1661, 0.7291, 0.8376], ["Y", 0.1506, 0.4424, 0.6871], ["O", 0.7503, 0.1163, 0.8526], ["Y", 0.5651, 0.5702, 0.7963], ["O", 0.8631, 0.7118, 0.6499], ["O", 0.4658, 0.4686, 0.9614], ["O", 0.2284, 0.1951, 0.7654], ["O", 0.9056, 0.5802, 0.9132], ["O", 0.2895, 0.6358, 0.6533], ["Y", 0.9704, 0.5693, 0.8113], ["O", 0.5776, 0.471, 0.7082], ["O", 0.3898, 0.5253, 0.7617], ["O", 0.7037, 0.3836, 0.9611], ["O", 0.8528, 0.8917, 0.8312], ["O", 0.9815, 0.3682, 0.9053], ["O", 0.5309, 0.4977, 0.8598], ["Y", 0.6663, 0.3163, 0.7924], ["O", 0.2933, 0.2453, 0.8634], ["Y", 0.5127, 0.3073, 0.6766], ["O", 0.8383, 0.662, 0.9627], ["Y", 0.1784, 0.4277, 0.7789], ["Ge", 0.4916, 0.4881, 0.9241], ["Y", 0.4635, 0.7176, 0.736], ["Ge", 0.0038, 0.8603, 0.6703], ["O", 0.7063, 0.0587, 0.9144], ["O", 0.486, 0.9319, 0.7137], ["O", 0.9336, 0.4547, 0.8542], ["O", 0.9908, 0.4631, 0.6509], ["O", 0.4859, 0.9753, 0.9571], ["Ge", 0.2737, 0.8986, 0.8238], ["O", 0.3214, 0.1708, 0.6493], ["O", 0.0303, 0.1602, 0.892], ["O", 0.8185, 0.0611, 0.7177], ["Y", 0.396, 0.3568, 0.737], ["O", 0.2764, 0.634, 0.7111], ["Ge", 0.8325, 0.3278, 0.6674], ["Y", 0.1908, 0.5223, 0.9304], ["O", 0.8107, 0.1695, 0.6514], ["O", 0.4814, 0.3279, 0.9148], ["O", 0.1297, 0.8198, 0.9582], ["O", 0.4368, 0.9161, 0.8321], ["Y", 0.3448, 0.7137, 0.8593], ["O", 0.5637, 0.8475, 0.8807], ["O", 0.2699, 0.3001, 0.6957], ["Y", 0.5078, 0.262, 0.8702], ["Y", 0.2939, 0.9161, 0.9275], ["Y", 0.6831, 0.737, 0.8657], ["O", 0.136, 0.3198, 0.9566], ["O", 0.3393, 0.4132, 0.8153], ["Y", 0.9564, 0.8431, 0.9325], ["O", 0.672, 0.8292, 0.6503], ["O", 0.0573, 0.1572, 0.8229], ["O", 0.7083, 0.3178, 0.8945], ["Ge", 0.6277, 0.0314, 0.8796], ["O", 0.982, 0.9399, 0.7724], ["O", 0.6432, 0.7684, 0.7709], ["O", 0.7989, 0.199, 0.9627], ["O", 0.7641, 0.5416, 0.8058], ["O", 0.5286, 0.7144, 0.8292], ["O", 0.3502, 0.1361, 0.9574], ["O", 0.1492, 0.6219, 0.7789], ["O", 0.3549, 0.669, 0.9597], ["Y", 0.057, 0.0076, 0.8657], ["O", 0.1641, 0.9944, 0.9077], ["Ge", 0.5351, 0.1044, 0.7244], ["O", 0.0162, 0.0349, 0.9568], ["O", 0.635, 0.1629, 0.7565], ["Ge", 0.3462, 0.4198, 0.8544], ["Ge", 0.8828, 0.4388, 0.8903], ["O", 0.9057, 0.3714, 0.7899], ["Y", 0.2401, 0.2089, 0.9284], ["O", 0.2412, 0.9156, 0.7863], ["Ge", 0.931, 0.0095, 0.8016], ["Y", 0.9193, 0.1514, 0.9341], ["Y", 0.3155, 0.2055, 0.8072], ["Ge", 0.1781, 0.1675, 0.6684], ["O", 0.0073, 0.5132, 0.9619], ["O", 0.7027, 0.3563, 0.6502], ["O", 0.4236, 0.8316, 0.7708], ["Y", 0.9876, 0.2714, 0.8576], ["O", 0.9189, 0.3639, 0.701], ["O", 0.1408, 0.8323, 0.6547], ["O", 0.5304, 0.4843, 0.6496], ["O", 0.8974, 0.8016, 0.7026], ["O", 0.8169, 0.0545, 0.7841], ["Y", 0.6657, 0.9812, 0.6794], ["Ge", 0.2502, 0.7861, 0.7631], ["Y", 0.6752, 0.6578, 0.6775], ["O", 0.0189, 0.0085, 0.6489], ["O", 0.0958, 0.3477, 0.7394], ["Y", 0.5445, 0.8167, 0.9329], ["O", 0.2214, 0.4754, 0.8583], ["O", 0.2933, 0.7309, 0.9054], ["Y", 0.6168, 0.1866, 0.9367], ["O", 0.3229, 0.4432, 0.9103], ["O", 0.6031, 0.6576, 0.9126], ["O", 0.7155, 0.8655, 0.9599], ["O", 0.2226, 0.0099, 0.8379], ["O", 0.4769, 0.9572, 0.6527], ["Ge", 0.8646, 0.5276, 0.9504], ["O", 0.1317, 0.0216, 0.6938], ["Y", 0.1685, 0.0085, 0.7402], ["O", 0.8806, 0.8405, 0.8895], ["O", 0.5094, 0.3611, 0.7776], ["O", 0.64, 0.1973, 0.6945], ["Y", 0.3005, 0.8043, 0.6807]]}, "definitions": "The barrier for holes is the channel's valence edge less the insulator's, and that for electrons is the insulator's conduction edge less the channel's. By our own rule, the glass's valence edge passes over one filled level for every 20 anions, which in oxides usually puts it 0.2 to 0.7 eV under the highest, and with nitrogen can put it further. Its conduction edge passes over up to as many empty levels that are spread over fewer than ten atoms.", "run_times": ["r²SCAN and HSE06 on the channel's crystal (4 atoms): 11 s on 16 vCPUs (Intel Xeon).", "melt, quench and vibrations of the glass with PET-MAD, 6 runs (106 atoms): 1,936 to 2,156 s each on 4 vCPUs (AMD EPYC).", "r²SCAN relaxation of the glass in the DFT code, 6 runs (106 atoms): 194 to 884 s each on 16 vCPUs (Intel Xeon).", "levels of the glass in the DFT code, once with HSE06 and twice with dielectric-dependent PBE0, 6 runs (106 atoms): 244 to 779 s each on 16 vCPUs (AMD EPYC, Intel Xeon).", "melt and quench of the insulator on the channel with PET-MAD, 10 runs (283 atoms): 677 to 1,886 s each on 16 vCPUs (AMD EPYC, Intel Xeon).", "r²SCAN relaxation of the stack in the DFT code, 10 runs (373 atoms): 319 to 857 s each on 16 vCPUs (AMD EPYC, Intel Xeon)."]}